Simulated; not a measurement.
{"property": "XPS core-level shifts at a defect", "host": "monoclinic HfO₂", "formula": "HfO2", "space_group": "P2_1/c", "defect": "Li on a site of Hf", "symbol": "Li_Hf(-1)", "charge": -1, "series": ["Core-level shifts of Li in monoclinic HfO₂", "Core-level shifts of the host's atoms around a guest on a site of Hf in monoclinic HfO₂"], "method": "Every value is calculated by DFT, and not measured, in the plane-wave PAW program VASP 6.6.1. The cell has 144 sites, on a lattice from r²SCAN in our DFT code, with one mean-value k-point, a cutoff of 410 eV and the PAW files Hf_sv_GW, Li_GW and O. The start is the lowest state of this charge in an earlier search of many sites, shapes and spins, in r²SCAN and HSE06. Its relaxation is in the meta-GGA r²SCAN, as a closed shell. That state's bonds, charges and core levels are used to choose at most three atoms, within 5.5 Å of the defect. On that structure, r²SCAN, the screened hybrid HSE06 and the GGA PBEsol give each one's binding energy as the difference of two total energies (ΔSCF), without and with a whole core hole. Its electron leaves the cell, the valence electrons relax, and the atoms and the other core electrons are held. The hole has no spin, and there is no spin–orbit coupling. Such an energy holds a constant of the PAW file, so only its shift is given, from a reference in the same supercell. Our own code aligns each cell with the perfect one by its far atoms' core levels, and takes out the potential of a charged defect's images, as Kumagai and Oba's point charges (Phys. Rev. B 89, 195205) in the crystal's calculated static permittivity. Bader charges are from critic2, with the smooth valence density summed in the whole density's basins, so they can differ from all-electron ones. The warm-ups start from neutral atoms' density, which in a charged cell draws a harmless warning from VASP's mixer (BRMIX).", "definitions": "A positive shift is to a higher binding energy. It's that between two peaks of one sample, with one Fermi level, in the limit of few defects. A defect that moves the Fermi level also moves all the peaks together, which isn't counted. A charged defect's own potential is counted, with no screening by free carriers or by a nearby defect of the other sign. The initial-state part is from the Kohn–Sham core level in the ground state, and the screening part is the rest, which is negative where the electrons screen the hole better than at the reference. The final state is the one that an SCF with a closed shell reached, and there are no satellites, widths or intensities. Few atoms lie beside a dilute defect, so a shift doesn't show that its peak could be seen. A small v is a vacancy.", "lab_check": "This method missed its lab check, whose mark was a mean miss of 25%. On 36 shifts of a host's atom with one or two known bonds changed, r²SCAN's mean miss was 0.63 eV, or 56% of the measured shifts' mean size (59% in HSE06 and 52% in PBEsol). Of the 34 that were measured at 0.3 eV or more, it gave 33 the right sign and 1 almost no shift, but it gave the smaller shift of Si–H in silicon the wrong sign. All are lines of O, C, Si, Ge or As, so no metal's line was checked, and none was measured at a lone defect in a bulk crystal. They are of the same bond at a surface, at an interface or in a film, where its strain, screening and charge differ. Our shift was too large in 13 of the 14 where our defect was charged (mostly O–H), and too small in 15 of the 22 where it was neutral. On 6 shifts between two forms of a guest, mostly in heavily doped or implanted samples, r²SCAN's mean miss was 2.55 eV (89%), with every sign right. Most of that miss is from two shifts in SiO₂ between forms of opposite charge, which it made about 2.5 times too large.", "known_error": "In our tests in r²SCAN, a cell about twice as large moved 35 shifts at 16 charged defects by a mean 0.02 eV (1.5% of their mean size) and at most 0.08, and 12 shifts at 6 neutral ones by a mean 0.04 eV (6%) and at most 0.15, at a deep defect in silicon. A cutoff of 600 eV with harder PAW files for the light elements moved 20 shifts by a mean 0.01 eV (0.7%). Like atoms' core levels in the perfect cells differ by up to 0.04 eV, and mostly by under 0.01, so a shift of under 0.1 eV means little. Searching 47 defects again, with three times the random moves, found a state that was over 0.1 eV lower at 5 of their 154 stable charges (3%), all in oxides.", "notes": ["In our tests on a few gas molecules, this PAW file for Hf, with its frozen core, made Hf 4f shifts from the HfO₂ molecule's line about 0.3 eV (19%) larger than all-electron ΔSCF's in PySCF."], "lines": [{"line": "Li 1s", "atom": "Li1", "which": "the defect's own Li", "neighbours_in_r²SCAN": "5 O at 1.94 to 2.30 Å", "Bader_charge_in_r²SCAN_e": 0.88, "against": "the line of Li_Hf(-3) in the same crystal", "shift_eV": {"r²SCAN": 0.5, "HSE06": 0.53, "PBEsol": 0.47}, "agreement_between_methods": "The three methods agree on the sign. They span 0.06 eV, or 12% of their mean size.", "parts_in_r²SCAN_eV": {"initial_state": 0.52, "screening": -0.02}, "alignment_and_images_included_in_r²SCAN_eV": 0.37, "reference_sites_in_r²SCAN": [{"neighbours": "6 O at 1.94 to 2.52 Å", "Bader_charge_e": 0.89}]}, {"line": "O 1s", "atom": "O4", "which": "the O whose bonds the defect changes most, or one of several such, which is on or near a site of its own, 2.1 Å from the nearest part of the defect", "neighbours_in_r²SCAN": "1 O at 1.49 Å, 1 Li at 2.09 Å and 1 Hf at 2.15 Å", "Bader_charge_in_r²SCAN_e": -0.71, "against": "the line of O on the same kind of site in the perfect crystal", "shift_eV": {"r²SCAN": 1.59, "HSE06": 1.67, "PBEsol": 1.46}, "shift_from_the_mean_line_of_all_its_sites_eV": {"r²SCAN": 1.34, "HSE06": 1.42, "PBEsol": 1.23}, "agreement_between_methods": "The three methods agree on the sign. They span 0.21 eV, or 13% of their mean size.", "parts_in_r²SCAN_eV": {"initial_state": 1.47, "screening": 0.12}, "alignment_and_images_included_in_r²SCAN_eV": -0.34, "reference_sites_in_r²SCAN": [{"share": 0.5, "neighbours": "4 Hf at 2.14 to 2.25 Å", "Bader_charge_e": -1.35, "shift_from_the_mean_eV": 0.24}, {"is_this_atom's": true, "share": 0.5, "neighbours": "3 Hf at 2.04 to 2.14 Å", "Bader_charge_e": -1.29, "shift_from_the_mean_eV": -0.24}]}, {"line": "Hf 4f", "atom": "Hf18", "which": "the Hf whose bonds the defect changes most, or one of several such, which is on or near a site of its own, 3.7 Å from the nearest part of the defect", "neighbours_in_r²SCAN": "6 O at 2.04 to 2.20 Å", "Bader_charge_in_r²SCAN_e": 2.61, "against": "the line of Hf in the perfect crystal", "shift_eV": {"r²SCAN": -0.08, "HSE06": -0.06, "PBEsol": -0.07}, "agreement_between_methods": "The three methods agree that it's within 0.1 eV of zero. They span 0.02 eV.", "parts_in_r²SCAN_eV": {"initial_state": -0.08, "screening": 0.0}, "alignment_and_images_included_in_r²SCAN_eV": -0.33, "reference_sites_in_r²SCAN": [{"neighbours": "7 O at 2.04 to 2.25 Å", "Bader_charge_e": 2.65}]}], "structure_in_r²SCAN": {"shape": "One Li lies 0.36 Å from a 7-fold site of Hf, with 5 O at 1.94 to 2.30 Å. Of the host's other atoms, these have drawn together: O–O from 2.79 to 1.49 Å. Of the host's other atoms, these have drawn apart: Hf–O from 2.14 to 2.96 Å.", "largest_force_eV_per_Å": 0.02, "triplet_above_the_closed_shell_at_this_structure_and_k_point_eV": 2.96, "nearest_and_most_shifted_atoms": {"columns": "atom, x, y and z (Å from the defect's middle), Bader charge (e), and initial-state shift (eV; Hf 4f, Li 1s and O 1s) from its own site in the perfect crystal, or for one of the defect's own atoms from its reference", "rows": ["Li1 0.000 0.000 0.000 +0.88 +0.52", "O2 1.710 0.833 0.402 -1.27 -0.85", "O3 -0.769 1.197 -1.428 -1.33 -0.85", "O4 1.053 -1.806 0.125 -0.71 +1.47", "O5 -1.227 1.265 1.294 -1.33 -0.67", "O6 0.958 -1.393 1.555 -0.75 +1.92", "O7 -1.204 -1.483 -1.662 -1.32 -0.56", "O8 -1.733 -1.543 1.168 -1.32 -0.77", "Hf9 -2.260 2.201 -0.363 +2.65 -0.39", "Hf10 2.424 0.128 2.146 +2.63 -0.14", "Hf11 -1.830 0.087 -2.941 +2.65 -0.27", "Hf12 -2.685 0.069 2.209 +2.65 -0.35", "O13 2.096 1.606 -2.281 -1.29 -0.21", "O14 1.144 1.457 3.001 -1.31 -0.14", "O15 -3.505 0.750 0.364 -1.29 -0.31", "O16 1.123 3.372 -0.686 -1.30 -0.27", "Hf17 2.814 2.245 -0.378 +2.62 -0.49", "Hf18 0.254 -2.534 -2.632 +2.61 -0.08"]}, "references": {"Li_Hf(-3)": "One Li lies on a 7-fold site of Hf, with 6 O at 1.94 to 2.52 Å."}, "primitive_cell_Å": ["5.1136 0.0000 -0.0068", "0.0000 5.1816 0.0000", "-0.8647 0.0000 5.2237"], "supercell_matrix": [[-1, 2, -1], [1, 2, 1], [2, -1, -1]], "nearest_image_Å": 12.4}, "run_times": ["r²SCAN relaxation in VASP, with core levels and a triplet's single point, 2 runs (144 atoms): 683 to 712 s each on 16 vCPUs (AMD EPYC).", "r²SCAN relaxation of the perfect cell in VASP, with core levels and Bader charges (144 atoms): 341 s on 16 vCPUs (AMD EPYC).", "r²SCAN single point in VASP, and its Bader charges in critic2, 3 runs (144 atoms): 232 to 281 s each on 16 vCPUs (AMD EPYC, Intel Xeon).", "r²SCAN single points without a core hole and with each, in VASP, from a semilocal warm-up, 4 runs (144 atoms): 580 to 1,144 s each on 16 vCPUs (AMD EPYC, Intel Xeon).", "HSE06 single point without a core hole, in VASP, from a semilocal warm-up, 3 runs (144 atoms): 1,096 to 1,478 s each on 16 vCPUs (AMD EPYC, Intel Xeon).", "HSE06 single point with a core hole, in VASP, from a semilocal warm-up, 7 runs (144 atoms): 1,099 to 2,517 s each on 16 vCPUs (AMD EPYC, Intel Xeon).", "PBEsol single points without a core hole and with each, in VASP, from a semilocal warm-up, 4 runs (144 atoms): 310 to 885 s each on 16 vCPUs (AMD EPYC, Intel Xeon).", "PBEsol single point without a core hole, in VASP, from a semilocal warm-up (144 atoms): 222 s on 16 vCPUs (AMD EPYC)."]}